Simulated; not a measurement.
{"formula": "Ca3Sn13", "space_group": "Amm2", "property": "plasma frequency and Fermi velocity", "method": {"name": "r²SCAN", "program": "The DFT code and BoltzTraP2 26.3.1", "known_error": "In our tests on 28 metals, its plasma frequencies missed the measured ones by 13% in the median and were mostly too high, most of all in the magnets Fe and FeSn, at 1.7 and 2.6 times the measured."}, "notes": ["BoltzTraP2 interpolated the bands from 4104 irreducible k-points. The sums over the Fermi surface are at 300 K, without spin–orbit coupling. The plasma frequency is Drude's, unscreened. All electrons are taken to have one mean free path λ, which isn't calculated. Correlations that make electrons heavier are left out.", "The remaining notes are on the crystal's structure and ground state.", "r²SCAN puts grey tin, the reference for Sn, about 0.1 eV per atom too far below white tin, the metal (against the real difference in Mehl et al., arXiv:2010.07168). So a metal's formation energy can be about 0.1 eV too high for each Sn atom, as our fit to measured intermetallics also finds, with a wide scatter. That changes its energy above the hull only where elemental Sn is a competing phase."], "caution": "The crystal's structure or ground state is in some doubt; see the notes after the results.", "structure": {"cell": {"a": 11.269, "b": 6.716, "c": 11.631}, "sites": [["Ca", "2a", 0, 0, 0], ["Ca", "4c", 0.2371, 0, 0.3384], ["Sn", "2a", 0, 0, 0.5194], ["Sn", "2b", 0.5, 0, 0.1184], ["Sn", "2b", 0.5, 0, 0.5458], ["Sn", "4c", 0.2492, 0, 0.8303], ["Sn", "4d", 0, 0.2302, 0.7441], ["Sn", "4e", 0.5, 0.2243, 0.8322], ["Sn", "8f", 0.2507, 0.2396, 0.5928]], "relaxed_in": "r²SCAN", "starting_structure": "a calculated one from the Alexandria database"}, "values": {"plasma_frequency_eV": 4.1, "rms_fermi_velocity_1e5_m_per_s": 6.57, "resistivity_times_mean_free_path_1e-16_ohm_m2": 21.2, "lowest_plasma_frequency_eV": 3.46, "highest_plasma_frequency_eV": 4.95, "resistivity_times_mean_free_path_along_best_axis_1e-16_ohm_m2": 15.8, "resistivity_times_mean_free_path_along_worst_axis_1e-16_ohm_m2": 27.2}, "ground_state": {"method": "r²SCAN", "program": "dft", "energy_above_hull_meV_per_atom": 126, "magnetic_order": "none"}, "notes_on_the_results": {"notes": ["The plasma frequency is 4.95 eV along a, 3.75 along b and 3.46 along c, with a root mean square of 4.10. On their own k-mesh, these sums have 0.41 states per eV and atom at the Fermi level.", "The resistivity times λ is 15.8 × 10⁻¹⁶ Ω m² along a, 24.1 along b and 27.2 along c, with a harmonic mean of 21.2.", "The remaining notes are on the crystal's structure and ground state.", "The crystal's relaxation moved far from the starting structure."]}, "run_times": {"this_property": ["r²SCAN single point with band energies, 13 runs (16 atoms, 108 k-points): from 13 s (bands at 40 k-points) to 5.9 min (bands at 1,368 k-points) on 16 vCPUs, summing to 37 min.", "BoltzTraP2, band interpolation and Boltzmann transport, 5 runs (16 atoms, 8 bands): from 4 s (40 irreducible k-points) to 15 s (1,546 irreducible k-points) on 4 vCPUs (AMD EPYC), summing to 38 s.", "BoltzTraP2, band interpolation and Boltzmann transport (16 atoms, 8 bands, 4,104 irreducible k-points): 46 s on 32 vCPUs (AMD EPYC).", "Together these used 10 vCPU-hours."]}}